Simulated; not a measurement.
{"formula": "Ca2Mg5Pt3", "space_group": "Cmc2_1", "property": "Bader charges", "method": {"name": "r²SCAN, with Bader's analysis of the density", "program": "our DFT code", "known_error": "In our tests on over 100 crystals, our DFT code's and VASP's mean charges of an element differed by 0.01 e in the median, and by about 0.3 e at most, in perchlorates, where our DFT code's match a calculation with all the electrons."}, "notes": ["Sites are numbered by element in the order of the structure's list, and are given only where an element's atoms differ by 0.05 e or more.", "A Bader charge is not an oxidation state: in a salt it's usually smaller, and in an alloy it also counts how the atoms share the space.", "Our own script averages the atoms' charges, and gives any maximum of the density on a bond between two like atoms of a non-metal or metalloid to those atoms.", "Electrons between the atoms, as in an electride, count as an atom's unless the density has a maximum there.", "The values leave out spin–orbit coupling."], "values": {"mean_charges_e": {"Ca": 1.36, "Mg": 1.36, "Pt": -3.18}, "charges_of_unlike_sites_e": {"Mg1": 1.18, "Mg2": 1.5, "Mg3": 1.23, "Mg4": 1.45, "Mg5": 1.46, "Pt1": -3.04, "Pt2": -3.46, "Pt3": -3.03}, "mean_basin_volumes_Å3": {"Ca": 14.3, "Mg": 8.8, "Pt": 45.7}}, "structure": {"cell": {"a": 4.324, "b": 26.537, "c": 7.306}, "sites": [["Ca", "4a", 0, 0.026, 0], ["Ca", "4a", 0, 0.3243, 0.0817], ["Mg", "4a", 0, 0.0947, 0.3875], ["Mg", "4a", 0, 0.2078, 0.8799], ["Mg", "4a", 0, 0.2114, 0.2744], ["Mg", "4a", 0, 0.371, 0.543], ["Mg", "4a", 0, 0.4448, 0.1672], ["Pt", "4a", 0, 0.1124, 0.7557], ["Pt", "4a", 0, 0.2665, 0.5772], ["Pt", "4a", 0, 0.4559, 0.7873]], "relaxed_in": "r²SCAN", "starting_structure": "a calculated one from the Alexandria database"}, "ground_state": {"method": "r²SCAN", "program": "our DFT code", "energy_above_hull_meV_per_atom": 41, "magnetic_order": "none"}, "run_times": {"this_property": ["Our DFT code, r²SCAN single point with Bader charges (20 atoms, 288 k-points): 56 s on 16 vCPUs (Intel Xeon)."]}}